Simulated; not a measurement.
{"formula": "HgC3NH4Br2", "space_group": "P-1", "property": "refractive index and optical absorption", "method": {"name": "r²SCAN+rVV10 by independent particles, moved to HSE06's gap, without excitons, local fields, phonons or spin–orbit coupling", "program": "dft", "known_error": "In our tests on three crystals of molecules or rare-gas atoms the refractive index was 6 to 9% too high, partly because their relaxed cells are denser than the measured ones."}, "notes": ["Local fields, which are strong in a molecule or a molecular ion, would lower the index most along its bonds, and can halve the birefringence. If p, d or f levels of Hg form a band edge, spin–orbit coupling mixes them, which can brighten a weak or forbidden transition, though not one that parity forbids, and can shrink the spread between polarisations.", "The onsets rest on HSE06's gap, which is too narrow in such crystals, and leave out excitons, which lower a real edge and so take back much of that error, or reverse it. In our two tests, that gap lay 0.3 and 0.4 eV above the measured edge of absorption.", "Coordinates of k are in the reciprocal axes of the conventional cell.", "The remaining notes are on the crystal's structure and ground state.", "In a crystal of molecules, the gap in r²SCAN+rVV10 was typically 35 to 45% narrower than by G₀W₀ in our tests."], "values": {"refractive_index_at_long_wavelengths": 1.92, "electronic_permittivity": 3.67, "refractive_index_at_589_nm": 1.97, "refractive_index_at_589_nm_by_polarisation": {"at 57° from b": 1.84, "at 38° from a": 1.93, "at 42° from b": 2.13}, "birefringence_at_long_wavelengths": 0.261, "birefringence_at_589_nm": 0.292, "abbe_number": 21, "onset_of_direct_absorption_at_1_per_μm_eV": 3.91, "onset_above_band_gap_eV": 0.21, "onset_of_direct_absorption_at_10_per_μm_eV": 4.4, "direct_absorption_at_589_nm_per_μm": 0, "efficiency_of_an_ideal_solar_cell_0.5_μm_thick_by_direct_absorption_percent": 0.1}, "structure": {"cell": {"a": 3.994, "b": 9.102, "c": 9.889, "alpha": 100.59, "beta": 98.22, "gamma": 108.29}, "sites": [["N", "2i", -0.0519, 0.1078, 0.1049], ["H", "2i", 0.0228, 0.8977, 0.3159], ["H", "2i", 0.0634, 0.2667, 0.979], ["H", "2i", 0.4202, 0.2024, 0.7817], ["H", "2i", 0.2831, -0.002, 0.6914], ["Hg", "2i", 0.1205, 0.3577, 0.3082], ["C", "2i", 0.09, 0.0396, 0.8803], ["C", "2i", 0.0348, 0.1464, 0.9878], ["C", "2i", 0.1991, 0.0875, 0.7523], ["Br", "2i", 0.2244, 0.5124, 0.8313], ["Br", "2i", 0.4802, 0.727, 0.5251]], "relaxed_in": "r²SCAN+rVV10", "starting_structure": "a measured one from the Crystallography Open Database"}, "ground_state": {"method": "r²SCAN+rVV10", "program": "dft", "energy_above_hull_meV_per_atom": 213, "magnetic_order": "none"}, "notes_on_the_results": {"notes": ["Every transition is moved up by 0.87 eV, which makes the least direct gap 3.78 eV, as in HSE06. The band gap in HSE06 is 3.70 eV, and without phonons nothing is absorbed between the two.", "The transition across r²SCAN+rVV10's least direct gap, at the zone-boundary point k = (0, 0.5, −0.5), is weak: its Kane energy 2|p|²/m is 0.10 eV, as a mean over polarisations. The first transition at that point whose mean Kane energy is 1 eV or more lies 1.46 eV higher.", "Some polarisation reaches 1 per μm at 3.81 eV, and at 4.07 eV all of them do, a spread of 0.25 eV. The first polarisation lies at 48° from c and the last at 39° from c, 86° apart.", "Up to 11 eV, the mean ε₂, smoothed by 0.1 eV, has peaks of 2.7 at 5.0 eV, 4.9 at 6.5 eV and 4.1 at 8.1 eV."]}, "run_times": {"this_property": ["HSE06 single point with band energies (22 atoms, 30 k-points, bands at 7 k-points): 21 s on 16 vCPUs (AMD EPYC).", "r²SCAN+rVV10 single point with independent-particle optics (22 atoms, 63 k-points, 124 bands, k·p interpolation between the k-points): 30 s on 16 vCPUs (AMD EPYC).", "r²SCAN+rVV10 single point with independent-particle optics (22 atoms, 63 k-points, 1 k-point for the optics, 36 empty bands): 17 s on 16 vCPUs (AMD EPYC).", "Together these used 18 vCPU-minutes."]}}